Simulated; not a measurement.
{"formula": "GeVO4", "space_group": "Cmmm", "property": "thermal expansion", "method": {"name": "the quasi-harmonic approximation to first order (Grüneisen's relation), by finite displacements in r²SCAN+U", "program": "The DFT code for the forces and stresses, with our own scripts for the phonons and their sums", "known_error": "In our test of r²SCAN on 31 insulators without moments, mostly simple and all bonded in three dimensions, which left out unsettled results, the mean coefficient near 300 K was typically 9% from the measured one, and nine in ten were within 20%."}, "notes": ["Wavevectors q are in the reciprocal axes of the conventional cell.", "The remaining notes are on the crystal's structure and ground state.", "r²SCAN+U can choose the wrong magnetic order, or give one to a crystal that really has none.", "A U can give moments to a compound with one d electron that really has none, as it does the metal SrVO₃, and VO₂, whose ions really pair."], "values": {"mean_linear_expansion_at_300_K_1e-6_per_K": null}, "structure": {"cell": {"a": 6.269, "b": 6.276, "c": 2.913}, "sites": [["Ge", "2a", 0, 0, 0], ["V", "2c", 0.5, 0, 0.5], ["O", "4g", 0.2986, 0, 0], ["O", "4j", 0, 0.1958, 0.5]], "relaxed_in": "r²SCAN+U (U = 1 eV on V)", "starting_structure": "a calculated one from the Open Quantum Materials Database"}, "ground_state": {"method": "r²SCAN+U", "program": "dft", "energy_above_hull_meV_per_atom": 6, "magnetic_order": "antiferromagnetic"}, "notes_on_the_results": {"notes": ["The expansion isn't settled, since its modes vary too much over the zone: a set of wavevectors and a finer one give mean linear coefficients of 5.2 and 5.2 × 10⁻⁶/K, and differ by up to 1.6 along an axis. The numbers that follow may be far off, and aren't counted as results. The phonons are frozen waves at 6 special wavevectors, in supercells of up to 48 atoms, with the crystal pulled and pushed by up to 0.8%. As a check, a set that samples the zone more coarsely (2 special wavevectors, in supercells of up to 24 atoms) gives a mean coefficient of 5.2 × 10⁻⁶/K and a mean Grüneisen parameter of 1.30, both at 300 K. Along an axis the two sets' coefficients differ by up to 1.6 × 10⁻⁶/K. Both sets were chosen by the learned potential PET-OMat, which gives 5.5 × 10⁻⁶/K for the mean coefficient at 300 K, on a structure that the potential relaxed and DFT didn't.", "At 300 K the mean linear coefficient is 5.2 × 10⁻⁶/K: 3.1 along a, 6.8 along b and 5.7 along c. The mean coefficient is 3.6 at 200 K, 6.1 at 400 K, 6.6 at 500 K, 7.1 at 700 K, 7.4 at 1000 K and 7.5 at 1300 K, and averages 6.8 from 300 to 1000 K. The modes and the stiffness are kept as at 0 K, so above 300 K a real crystal's coefficient usually rises further than these do. At 100 K these wavevectors give 1.3, which may be far off, since they stand poorly for the lowest modes.", "At 300 K the coefficient is the mean Grüneisen parameter, 1.30, times the heat capacity, 3.04 J/(K cm³), over three times the bulk modulus, 253.1 GPa by Reuss's bound, all at the volume that zero-point motion gives at 0 K. The first two multiply to the thermal pressure coefficient, by which the pressure rises at fixed volume: 3.94 MPa/K. The full quasi-harmonic approximation, which lets the crystal soften as it swells and here, as a simplification, takes each frequency as a straight line in the strain, gives 5.3 × 10⁻⁶/K, and in insulators tends to overshoot.", "The lowest third of the modes, at 221 cm⁻¹ on average and with 37% of their kinetic energy on O, have a Grüneisen parameter of 1.16, and add 2.0 × 10⁻⁶/K to the mean coefficient. For the middle third (409 cm⁻¹, 69% on O) those are 1.27 and 1.8, and for the highest (644 cm⁻¹, 94% on O) 1.58 and 1.4. In the coarser set of wavevectors the parameters differ from these by up to 0.19, and the frequencies by up to 1%. Modes with a negative Grüneisen parameter cancel 2% of what the rest adds. In the coarser set that share is 0%.", "If the cell were held, the thermal pressure would grow by 2.99 along a, 4.62 along b and 4.31 along c, in MPa/K. The compliances that turn that into strain, at the volume of 0 K, are S₁₁ = 2.48, S₂₂ = 1.96, S₃₃ = 2.92, S₁₂ = 0.22, S₁₃ = −1.24 and S₂₃ = −0.69 per TPa.", "Zero-point motion changes the static crystal's volume by +0.74%, and warming to 300 K by a further +0.22%, which makes 9.64 Å³ per atom. That takes the bulk modulus from the static crystal's 260.8 GPa to 250.7. The heat capacity at 300 K is 17.6 J/(K·mol of atoms) at constant volume, and 17.7 at constant pressure.", "The calculated modes' frequencies follow, in cm⁻¹ at the volume of 0 K, with each one's Grüneisen parameter under an even pressure in brackets. At q = (1/2, 0, 0), which stands for 12.5% of the zone: 70 (2.40), 124 (1.04), 169 (0.64), 212 (−0.35), 226 (1.75), 261 (2.18), 311 (1.43), 390 (1.15), 424 (1.02), 434 (1.81), 458 (1.97), 469 (1.53), 515 (1.62), 517 (1.09), 570 (1.50), 642 (1.75), 789 (1.69), 819 (1.62). At q = (0, 1/2, 0), which stands for 12.5% of the zone: 93 (−0.42), 116 (0.76), 171 (1.22), 227 (1.56), 236 (−0.76), 290 (1.37), 342 (0.87), 395 (1.62), 409 (1.74), 444 (0.96), 448 (1.09), 483 (1.67), 529 (1.36), 564 (1.63), 569 (1.84), 682 (1.74), 777 (1.61), 828 (1.69). At q = (1/2, 0, 1/4), which stands for 25.0% of the zone: 121 (1.77), 169 (0.75), 241 (1.27), 245 (−0.40), 283 (2.25), 299 (1.31), 338 (0.74), 351 (1.13), 356 (1.37), 406 (1.23), 461 (1.87), 482 (2.17), 533 (1.56), 545 (1.10), 593 (1.48), 660 (1.89), 730 (1.58), 793 (1.57). At q = (0, 1/2, 1/4), which stands for 25.0% of the zone: 151 (1.12), 171 (2.45), 212 (1.07), 251 (−0.50), 303 (1.11), 319 (0.46), 341 (0.34), 351 (1.51), 355 (1.39), 423 (0.90), 486 (1.97), 500 (1.75), 508 (1.82), 549 (1.54), 620 (1.54), 656 (1.94), 735 (1.49), 796 (1.61). At q = (1/2, 0, 1/2), which stands for 12.5% of the zone: 176 (0.35), 194 (1.31), 203 (2.47), 264 (3.42), 310 (0.17), 316 (0.64), 344 (0.16), 354 (0.38), 378 (1.01), 431 (1.46), 448 (3.09), 476 (1.51), 515 (1.45), 581 (1.20), 619 (1.10), 651 (2.20), 682 (1.77), 762 (1.55). At q = (0, 1/2, 1/2), which stands for 12.5% of the zone: 170 (3.78), 179 (0.64), 204 (2.60), 251 (1.73), 297 (0.54), 318 (0.22), 338 (0.13), 349 (0.26), 409 (0.68), 419 (1.64), 471 (2.18), 500 (1.60), 541 (1.22), 580 (1.16), 626 (2.48), 649 (1.64), 709 (1.72), 737 (1.51).", "In DFT the crystal has no imaginary mode at the wavevectors that were calculated for these numbers, near the volume that zero-point motion gives it. It is stable throughout the zone in the learned potential PET-OMat, on a structure that the potential relaxed and DFT didn't. Left out are defects, melting and other changes of phase, and any anharmonicity beyond the modes' shift with strain. The spins are held in their order of 0 K at every temperature, so the change of volume as that order is lost, as in Invar, is left out too, as is their heat capacity. Heat's excitation of an ion's low-lying d or f levels isn't calculated, so where such levels are unequally filled the axes can be far off.", "A separate calculation of its harmonic spectrum, by frozen waves, found no imaginary mode at its own wavevectors."]}, "run_times": {"this_property": ["The learned potential PET-OMat, relaxation, and quasi-harmonic phonons in supercells (6-atom unit cell): 55 s on 4 vCPUs (Intel Xeon).", "r²SCAN+U single point, 20 runs (12 atoms, 192 k-points, spin-polarised): 12 to 19 s each on 4 vCPUs (AMD EPYC), summing to 4.6 min.", "r²SCAN+U single point, 228 runs (spin-polarised): from 14 s (24 atoms, 108 k-points) to 70 s (48 atoms, 48 k-points) on 16 vCPUs, summing to 2.2 h.", "Together these used 36 vCPU-hours."]}}